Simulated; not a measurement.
{"formula": "Au3Bi2Sb", "space_group": "Cmcm", "property": "band gap", "method": {"name": "HSE06, without phonons or spin–orbit coupling, but for the values that name the coupling", "program": "dft", "known_error": "In our tests HSE06 closed several narrow gaps, of up to 0.3 eV, and an optical one of 0.75 eV. A zero can also be false where the real crystal has a lower symmetry."}, "values": {"band_gap_eV": 0.0, "band_gap_with_spin_orbit_eV": 0.0}, "structure": {"cell": {"a": 13.646, "b": 7.757, "c": 5.558}, "sites": [["Au", "4a", 0, 0, 0], ["Au", "8e", 0.3468, 0, 0], ["Bi", "8g", 0.1723, 0.1607, 0.25], ["Sb", "4c", 0, 0.6761, 0.25]], "relaxed_in": "r²SCAN+rVV10", "starting_structure": "a calculated one from the Alexandria database"}, "ground_state": {"method": "r²SCAN+rVV10", "program": "dft", "energy_above_hull_meV_per_atom": 19, "band_gap_eV": 0.0, "band_gap_with_spin_orbit_eV": 0.0, "magnetic_order": "none"}, "notes_on_the_results": {"notes": ["When HSE06 is made self-consistent with spin–orbit coupling, there is still no gap."]}, "run_times": {"this_property": ["HSE06 single point with band energies (12 atoms, 48 k-points, bands at 9 k-points): 42 s on 16 vCPUs (AMD EPYC).", "r²SCAN+SOC single point with band energies (12 atoms, 96 k-points, with a search for the band edges over many further k-points): 56 s on 16 vCPUs (AMD EPYC).", "HSE06+SOC single point with band energies (12 atoms, 48 k-points, bands at 4 k-points): 4.2 min on 32 vCPUs (AMD EPYC).", "r²SCAN single point (12 atoms, 36 k-points): 7 s on 4 vCPUs (AMD EPYC).", "r²SCAN single point (12 atoms, 320 k-points): 14 s on 16 vCPUs (AMD EPYC).", "r²SCAN single point with band energies (12 atoms, 175 k-points, bands at 137 k-points): 13 s on 16 vCPUs (AMD EPYC).", "Together these used 2.8 vCPU-hours."]}}